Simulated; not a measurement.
{"formula": "Sc3Os2Al", "space_group": "P4/mmm", "property": "optical response and colour of a metal", "method": {"name": "r²SCAN", "program": "dft", "known_error": "In our tests on 21 metals, its reflectance near 633 nm missed the measured one by 4 percentage points in the median, but by 19 to 28 in copper, TiN and AuAl₂, and in an earlier test by 38 in VN."}, "notes": ["The spectrum is that of independent particles, without local fields or spin–orbit coupling. The free electrons' damping isn't calculated, but taken as 0.1 eV. The transitions between bands are smeared by 0.1 eV, and their lifetimes, which would smooth peaks and dips, are left out.", "A reflectance is a flat surface's at normal incidence, and the colour is that of its mirror reflection in daylight. They and ε are means over polarisations. The film is free-standing and has that mean ε, and the sunlight is AM1.5G. The sphere is far smaller than the wavelength, and a value for a range is a mean over photon energy.", "The lowest plasmon is taken as the first energy at which ε₁ rises through zero with an ε₂ under 2, or under 5 if that zero is sharp. The strongest peak of energy loss can lie far higher. Over 8 eV ε₁ often grazes zero, so the plasmon can be many eV wide, and another zero could have counted. Its energy hasn't been tested against measurement."], "structure": {"cell": {"a": 3.287, "c": 9.69}, "sites": [["Sc", "1a", 0, 0, 0], ["Sc", "2g", 0, 0, 0.3137], ["Os", "2h", 0.5, 0.5, 0.1672], ["Al", "1d", 0.5, 0.5, 0.5]], "relaxed_in": "r²SCAN", "starting_structure": "a calculated one, made by putting other elements into a structure from the Materials Project or the Crystallography Open Database and relaxing it with the learned potential PET-OMat"}, "values": {"unscreened_plasma_energy_of_free_electrons_eV": 4.83, "least_unscreened_plasma_energy_over_polarisations_eV": 3.39, "polarisation_of_plasmon_and_onset": "across c", "lowest_plasmon_eV": 13.82, "interband_onset_eV": null, "reflectance_percent": {"450 nm": 48, "550 nm": 47, "633 nm": 46, "650 nm": 46}, "permittivity_at_633_nm": {"ε1": 9.9, "ε2": 17}, "interband_ε2": {"0.5 eV": 55, "0.75 eV": 37, "1 eV": 17, "1.25 eV": 7.9, "1.5 eV": 6.5, "2 eV": 17, "3 eV": 18, "5 eV": 13}, "colour_CIELAB": {"L*": 74, "a*": 1, "b*": -1, "C*": 1}, "sunlight_absorbed_by_an_opaque_piece_percent": 47, "daylight_through_a_10_nm_film_percent": 25, "width_of_hyperbolic_range_eV": 0.0, "absorption_of_a_small_sphere_in_water_um2_per_um3": {"400 to 700 nm": 10, "700 to 1350 nm": 8.4}, "mean_interband_ε2_from_800_to_2500_nm": 22}, "ground_state": {"method": "r²SCAN", "program": "dft", "energy_above_hull_meV_per_atom": 30, "magnetic_order": "none"}, "notes_on_the_results": {"notes": ["The free electrons' plasma energy is 4.83 eV (5.4 across c and 3.4 along c). The plasmon is given for light polarised across c, where the crystal conducts best. That polarisation's ε₁ first rises through zero at 1.35 eV, but with an ε₂ of 8.0 that is too damped to count as a plasmon. The lowest zero that is sharp, or has little loss, is the plasmon at 13.82 eV.", "Up to 8 eV, the mean ε₂ of the transitions between bands has a local peak of 21 at 4.0 eV. For light polarised across c, the ε₂ of the transitions between bands is already over 1 at 0.3 eV, the lowest energy that is looked at, so no onset is given. A clear window, in which it stays under 1 just above the plasmon, is looked for only where the plasmon lies under 5 eV.", "At 633 nm, depending on the polarisation, it reflects 49% across c and 41% along c, a contrast of 8 points.", "Between 0.5 and 5 eV, a small sphere of it in water absorbs with its most prominent peak at 1.36 eV, where its cross-section for each volume is 17 μm² per μm³ and ε is −4.7 + 6.9i for the polarisation that absorbs most. By 5 eV that cross-section has risen further, to 41. The sphere's plasmon needs ε₁ near −3.5 and a small ε₂.", "From 0.3 eV, the lowest energy that is looked at, to 0.44 eV, ε₁ is negative for one polarisation and positive for another, and that is the widest of several such stretches. But to count as hyperbolic it has to be larger in size than ε₂ in both, and no such range is 0.05 eV wide. Within that stretch it comes nearest at 0.36 eV, where ε is −190 + 77i across c and 20 + 144i along c."]}, "run_times": {"this_property": ["r²SCAN single point with independent-particle optics (6 atoms, 588 k-points, 147-point k-mesh for the optics, 92 bands, k·p interpolation between the k-points): 20 s on 4 vCPUs (AMD EPYC)."]}}